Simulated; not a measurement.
{"formula": "Ta2O3(TeO3)2", "space_group": "P2_1/c", "property": "effective masses", "method": {"name": "r²SCAN without spin–orbit coupling or phonons, as the bare bands' conductivity masses, averaged over each edge's carriers at 300 K", "program": "The DFT code and BoltzTraP2 26.3.1", "known_error": "We have no test on bands as narrow as its holes', whose masses depend strongly on the functional, and whose real carriers often hop as small polarons, while in our tests the electrons' masses of 12 semiconductors were 8% off HSE06's."}, "notes": ["A carrier's mass is the harmonic mean over directions.", "The distance to the next band is the least at one k-point, among the states within 0.1 eV of the edge.", "Spin–orbit coupling on its heavy atoms can change the masses markedly.", "Coordinates of k are in the reciprocal axes of the conventional cell.", "The remaining notes are on the crystal's structure and ground state.", "In a wide-gap oxide of Ti, V, Nb, Ta, Mo or W, the gap in r²SCAN is typically 0 to 15% below the measured edge of absorption, by our tests."], "caution": "Some of these results are doubtful; see the notes after them.", "structure": {"cell": {"a": 7.155, "b": 7.557, "c": 14.731, "beta": 102.78}, "sites": [["Ta", "4e", 0.0538, 0.2011, 0.9329], ["Ta", "4e", 0.3671, 0.0042, 0.5986], ["Te", "4e", 0.1292, 0.6367, 0.8162], ["Te", "4e", 0.461, 0.064, 0.8338], ["O", "2a", 0, 0, 0], ["O", "2d", 0.5, 0, 0.5], ["O", "4e", 0.0946, 0.5923, 0.6886], ["O", "4e", 0.1142, 0.0977, 0.3531], ["O", "4e", 0.1751, 0.6705, 0.0526], ["O", "4e", 0.2076, 0.196, 0.5439], ["O", "4e", 0.2771, 0.0487, 0.7202], ["O", "4e", 0.2845, 0.065, 0.9104], ["O", "4e", 0.3986, 0.657, 0.8327], ["O", "4e", 0.4803, 0.1914, 0.3284]], "relaxed_in": "r²SCAN", "starting_structure": "a measured one from the Crystallography Open Database"}, "values": {"electron_mass_mₑ": 2.5, "electron_masses_by_direction_mₑ": {"along b": 1.8, "at 2° from a": 1.9, "at 2° from the normal to the ab plane": 10}, "electron_density_of_states_mass_mₑ": 3.6, "effective_density_of_conduction_states_at_300_K_per_cm3": 1.7e+20, "conduction_bottom_at": "near k = (0.5, 0.41, 0)", "distance_to_the_next_conduction_band_eV": 0.0, "hole_mass_mₑ": 9.9, "hole_masses_by_direction_mₑ": {"along b": 5.4, "at 20° from a": 14, "at 5° from [101]": 21}, "hole_density_of_states_mass_mₑ": 14, "effective_density_of_valence_states_at_300_K_per_cm3": 1.3e+21, "valence_top_at": "zone-boundary point k = (0.5, 0.5, −0.5)", "distance_to_the_next_valence_band_eV": 0.0}, "ground_state": {"method": "r²SCAN", "program": "dft", "energy_above_hull_meV_per_atom": 0, "magnetic_order": "none"}, "notes_on_the_results": {"notes": ["The valence band comes within 0.02 eV of its top at a point near k = (0.5, 0.41, 0) too.", "Two bands meet at the valence top.", "HSE06 puts the valence top at zone-boundary point k = (0, 0.5, 0.5), so the holes' masses may differ from these.", "A check of the slopes at some points suggests that the interpolation makes the electrons about 7% too light."]}, "run_times": {"this_property": ["r²SCAN single point with band energies, 7 runs (52 atoms, 18 k-points): from 11 s (bands at 1 k-point) to 2.7 min (bands at 320 k-points) on 16 vCPUs (AMD EPYC), summing to 11 min.", "BoltzTraP2, band interpolation and Boltzmann transport (52 atoms, 18 bands, 641 irreducible k-points): 20 s on 4 vCPUs (AMD EPYC).", "Together these used 3.1 vCPU-hours."]}}